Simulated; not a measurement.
{"material": "amorphous SiO₂/largely crystalline HfO₂ with an oxide layer of 75% Eu and 25% Ga", "family": "dipole layers between amorphous silica and largely crystalline hafnia", "design": {"dopant": "Ga", "codopant": "Eu", "share": 75}, "added_cations_1e14_per_cm2": {"Eu": 5.44, "Ga": 1.81}, "method": "Learned potentials made this structure. NEP89 quenched the two films, and PET-MAD relaxed them, and then, with every mass set to 25 u, melted the middle of the stack at 5000 K, held it at 3200 K for 4.5 ps, cooled it to 1400 K in 9 ps and then to 100 K, and relaxed it. r²SCAN in VASP at 420 eV (PAW, Γ point, dipole correction) then relaxed it for up to 12 steps, towards 0.12 eV/Å. Atoms tagged 0 stayed where the potentials put them, and those tagged 2 moved as one body. A threshold shift is the vacuum step of a blank, which is the same stack with a layer of HfO₂, less this stack's. The learned potential is poor for open 4f shells, so it melted Y in place of Eu, and only the DFT relaxation tells the two apart. There Eu is trivalent, with its 4f electrons held in the core, so their levels are left out of the gap. Our DFT code has no PAW file of Eu, Gd or Yb with 4f in the core, so VASP calculated these cells. The undoped ones are our DFT code's.", "check_against_measurements": "This method missed its check: for six elements, differences between mean shifts were 0.32 V off, where 0.25 was allowed and predicting no change gives 0.44. That supports a large change's direction, and not its size. The other quantities are unchecked. No measured shift was compared for Eu. No measured shift was compared for Ga.", "limits": "There is no silicon channel, gate metal or fixed charge, and the layer was put at the interface by hand. The potentials have no explicit long-range electrostatics. PET-MAD's energies favour large dipoles more than r²SCAN's do, so it probably exaggerates differences between layers. The slab's free faces can set its gap. The melt's height is fixed by an assumed volume for each oxide, which the added thickness mostly repeats.", "note": "This is one small glass. Its step scatters from glass to glass by 0.6 to 1.2 V, depending on the layer, so only the mean of many is a prediction. A state's shares are of its weight inside VASP's PAW spheres, and another division would give other shares.", "zero_of_the_shifts": "The blank only adds HfO₂ to HfO₂, which should shift nothing, yet its vacuum step lies 0.26 ± 0.05 V from that of the stack with no layer, for an unknown cause. So the zero of these shifts is unsure by about that much, and those from the blank were mostly more negative than the measured ones.", "threshold_shift_of_all_cells_V": {"mean": -0.338, "standard_error": 0.074, "cells": 128, "mean_from_the_stack_with_no_layer": -0.073}, "r2SCAN": {"vacuum_step_hafnia_less_silica_eV": -1.116, "slab_gap_eV": 3.858, "highest_filled_state_shares": {"Si": 0.0, "O": 0.87, "Hf": 0.03, "Eu": 0.1, "Ga": 0.0}, "lowest_empty_state_shares": {"Si": 0.0, "O": 0.15, "Hf": 0.83, "Eu": 0.01, "Ga": 0.01}, "threshold_shift_V": -0.132, "largest_force_left_eV_per_angstrom": 0.317, "dopants": {"Eu": {"effective_coordination_number": 4.81, "oxygen_bond_angstrom": 2.276, "share_of_its_oxygens_on_Si": 0.25, "share_of_its_oxygens_on_Hf": 0.55}, "Ga": {"effective_coordination_number": 3.72, "oxygen_bond_angstrom": 1.845, "share_of_its_oxygens_on_Si": 0.12, "share_of_its_oxygens_on_Hf": 0.5}}, "Si_O_Si_bridges": 46, "oxygens_on_one_Si": 4, "O_O_bonds": 0}, "structure_from_the_learned_potentials": {"cell_angstrom": [10.5, 10.5, 29.0], "elements": "Si O O O O O O Si O Si O O Si O Si Si O O O O O O O Si O Si Si Si O Si O O Si O Si O O O Si Si O O O O O O Si Si O O O O O O Si Si O O O O O Si Si O O O O Si O Si O Si Hf O O Hf O O Hf Hf Hf O O Hf O O Hf O O O O O O Hf Hf O O Hf O O O O O O O O Hf O O Hf O O Hf Hf O O Hf O O O O O O Hf O Hf O O O Hf O O O Hf Hf Hf Hf O O O O O Hf Hf Eu O Eu Ga O O Eu O O O Eu Eu O O O Eu O O O Ga", "tags": "11101010101011101001100101010110001111101001011000011100110100110100000121111222111222112121221211121112111222122122121122212111121221212121222211111111111111111111", "positions_angstrom": [[8.29, 3.268, 11.361], [2.726, 7.996, 11.84], [0.4, 5.694, 13.486], [4.388, 4.452, 6.046], [2.595, 5.496, 11.646], [7.135, 4.186, 5.979], [1.768, 1.649, 11.708], [8.097, 5.47, 6.355], [6.982, 2.575, 11.991], [2.338, 1.19, 5.79], [6.261, 1.325, 9.806], [5.652, 2.505, 7.424], [5.74, 7.399, 9.64], [7.083, 6.474, 9.854], [9.357, 5.861, 12.867], [0.326, 8.301, 8.416], [8.441, 9.466, 11.431], [5.387, 7.601, 8.024], [7.51, 8.94, 6.957], [6.29, 0.082, 12.223], [0.535, 1.906, 14.886], [2.685, 3.723, 7.758], [7.8, 0.941, 7.548], [0.582, 2.536, 10.991], [9.202, 10.196, 5.402], [6.008, 1.427, 11.418], [0.176, 9.542, 5.733], [1.628, 4.826, 12.728], [9.549, 5.746, 5.654], [3.171, 1.246, 10.972], [9.468, 7.048, 11.801], [5.148, 8.707, 5.762], [6.307, 1.23, 8.195], [0.181, 9.492, 7.347], [2.0, 8.956, 10.805], [6.82, 8.11, 12.983], [9.603, 8.219, 9.451], [4.564, 6.699, 10.503], [7.364, 5.113, 9.052], [5.132, 10.328, 6.018], [8.709, 4.489, 12.327], [1.743, 5.409, 5.818], [5.978, 4.854, 8.26], [0.72, 3.929, 11.752], [0.517, 6.892, 7.625], [3.421, 1.955, 9.543], [3.682, 6.689, 11.882], [0.481, 6.482, 6.051], [0.49, 7.967, 5.266], [2.345, 2.781, 5.333], [3.814, 0.568, 5.473], [6.116, 8.782, 10.389], [1.704, 8.473, 9.286], [9.508, 2.188, 11.202], [2.765, 4.144, 6.188], [6.256, 7.944, 6.693], [7.866, 3.878, 9.941], [4.305, 6.53, 13.333], [8.501, 5.274, 7.93], [4.444, 1.746, 11.836], [6.557, 0.323, 5.355], [7.849, 10.387, 6.286], [6.885, 9.143, 11.794], [0.521, 9.244, 11.432], [1.267, 0.123, 5.161], [0.918, 2.543, 9.407], [5.297, 0.058, 7.644], [2.272, 2.344, 8.504], [1.971, 1.234, 7.374], [5.749, 4.013, 6.87], [7.004, 6.656, 6.075], [9.631, 8.487, 11.052], [10.021, 2.252, 23.404], [4.582, 7.59, 19.524], [7.24, 4.034, 20.169], [0.55, 5.753, 19.771], [9.495, 2.246, 18.104], [3.623, 4.0, 23.83], [2.181, 7.499, 22.309], [4.772, 5.748, 23.397], [3.242, 3.902, 18.421], [1.87, 5.474, 18.32], [7.11, 7.497, 20.183], [10.019, 5.751, 23.412], [6.021, 5.75, 21.812], [6.063, 0.498, 23.778], [0.485, 2.288, 19.688], [1.927, 6.757, 16.204], [8.871, 7.502, 23.839], [4.327, 7.753, 16.452], [8.875, 0.507, 23.838], [6.882, 2.731, 17.976], [8.872, 3.999, 23.834], [4.77, 9.246, 23.402], [0.62, 9.187, 19.696], [0.771, 9.244, 21.827], [2.025, 0.482, 20.124], [8.46, 4.149, 18.41], [9.891, 7.515, 19.976], [0.814, 4.002, 23.777], [7.202, 5.816, 18.251], [4.331, 5.626, 17.98], [1.93, 3.852, 20.195], [3.299, 9.248, 22.015], [1.916, 7.444, 20.069], [4.695, 10.004, 18.256], [2.937, 7.224, 18.005], [8.55, 2.252, 22.015], [0.815, 0.501, 23.777], [7.436, 7.501, 22.305], [9.88, 4.02, 19.89], [3.623, 7.499, 23.829], [10.022, 9.25, 23.414], [5.698, 5.859, 19.593], [8.549, 9.253, 22.028], [3.295, 5.749, 22.013], [8.504, 0.33, 18.474], [0.778, 2.25, 21.821], [7.208, 9.151, 18.262], [6.964, 0.589, 20.021], [0.769, 5.754, 21.825], [3.302, 2.248, 22.02], [6.064, 4.006, 23.777], [5.924, 2.492, 19.735], [3.624, 0.497, 23.833], [5.85, 9.133, 19.693], [4.306, 2.011, 18.646], [6.062, 5.756, 15.411], [3.592, 3.608, 16.386], [7.437, 0.502, 22.311], [9.787, 5.845, 18.111], [8.548, 5.752, 22.024], [6.063, 7.496, 23.773], [8.496, 7.529, 18.427], [7.434, 4.002, 22.305], [2.919, 0.557, 18.271], [4.77, 2.249, 23.409], [9.965, 0.51, 19.97], [6.024, 2.256, 21.827], [8.644, 7.566, 16.391], [0.813, 7.501, 23.787], [6.024, 9.245, 21.82], [2.185, 3.999, 22.304], [2.186, 0.498, 22.306], [10.289, 6.221, 15.935], [3.047, 10.183, 10.713], [6.822, 7.826, 15.075], [7.422, 4.665, 15.122], [9.75, 9.28, 18.181], [8.008, 0.654, 16.571], [6.033, 1.53, 16.219], [1.75, 2.243, 18.05], [8.907, 4.356, 16.278], [4.676, 4.111, 19.94], [9.233, 2.216, 15.777], [2.503, 2.291, 15.02], [3.462, 0.587, 16.178], [2.033, 9.183, 18.128], [2.482, 4.217, 13.94], [3.842, 5.707, 15.309], [8.521, 6.095, 14.232], [7.134, 2.86, 14.936], [5.924, 9.94, 15.403], [4.466, 9.516, 16.34]]}, "structure_after_r2SCAN": {"cell_angstrom": [10.5, 10.5, 29.0], "elements": "Si O O O O O O Si O Si O O Si O Si Si O O O O O O O Si O Si Si Si O Si O O Si O Si O O O Si Si O O O O O O Si Si O O O O O O Si Si O O O O O Si Si O O O O Si O Si O Si Hf O O Hf O O Hf Hf Hf O O Hf O O Hf O O O O O O Hf Hf O O Hf O O O O O O O O Hf O O Hf O O Hf Hf O O Hf O O O O O O Hf O Hf O O O Hf O O O Hf Hf Hf Hf O O O O O Hf Hf Eu O Eu Ga O O Eu O O O Eu Eu O O O Eu O O O Ga", "tags": "11101010101011101001100101010110001111101001011000011100110100110100000121111222111222112121221211121112111222122122121122212111121221212121222211111111111111111111", "positions_angstrom": [[8.275, 3.279, 11.351], [2.977, 8.295, 11.81], [0.328, 5.696, 13.467], [4.388, 4.452, 6.046], [2.418, 5.848, 11.626], [7.135, 4.186, 5.979], [1.811, 1.845, 11.791], [8.097, 5.47, 6.355], [6.98, 2.564, 11.976], [2.338, 1.19, 5.79], [6.243, 1.311, 9.806], [5.652, 2.505, 7.424], [5.74, 7.398, 9.636], [7.084, 6.47, 9.851], [9.285, 5.884, 12.863], [0.326, 8.301, 8.416], [8.444, 9.496, 11.426], [5.387, 7.601, 8.024], [7.51, 8.94, 6.957], [6.272, 0.071, 12.225], [0.54, 1.967, 14.724], [2.685, 3.723, 7.758], [7.8, 0.941, 7.548], [0.578, 2.613, 10.983], [9.202, 10.196, 5.402], [6.008, 1.412, 11.418], [0.176, 9.542, 5.733], [1.564, 4.946, 12.631], [9.549, 5.746, 5.654], [3.156, 1.381, 10.967], [9.42, 7.065, 11.796], [5.148, 8.707, 5.762], [6.307, 1.23, 8.195], [0.181, 9.492, 7.347], [2.008, 9.037, 10.775], [6.839, 8.098, 12.967], [9.603, 8.247, 9.452], [4.561, 6.693, 10.483], [7.365, 5.109, 9.052], [5.132, 10.328, 6.018], [8.661, 4.519, 12.29], [1.743, 5.409, 5.818], [5.978, 4.854, 8.26], [0.711, 4.096, 11.549], [0.517, 6.892, 7.625], [3.45, 2.137, 9.573], [3.696, 6.835, 11.869], [0.481, 6.482, 6.051], [0.49, 7.967, 5.266], [2.345, 2.781, 5.333], [3.814, 0.568, 5.473], [6.123, 8.782, 10.382], [1.699, 8.449, 9.296], [9.522, 2.226, 11.234], [2.765, 4.144, 6.188], [6.256, 7.944, 6.693], [7.85, 3.852, 9.916], [4.322, 6.58, 13.297], [8.501, 5.274, 7.93], [4.45, 1.743, 11.864], [6.557, 0.323, 5.355], [7.849, 10.387, 6.286], [6.89, 9.141, 11.79], [0.536, 9.2, 11.468], [1.267, 0.123, 5.161], [0.906, 2.455, 9.403], [5.297, 0.058, 7.644], [2.272, 2.344, 8.504], [1.971, 1.234, 7.374], [5.749, 4.013, 6.87], [7.004, 6.656, 6.075], [9.623, 8.497, 11.056], [9.955, 2.208, 23.34], [4.557, 7.529, 19.449], [7.172, 3.982, 20.135], [0.526, 5.695, 19.716], [9.442, 2.196, 18.095], [3.558, 3.957, 23.766], [2.115, 7.455, 22.245], [4.706, 5.705, 23.332], [3.175, 3.848, 18.336], [1.807, 5.425, 18.214], [7.056, 7.451, 20.141], [9.954, 5.707, 23.348], [5.955, 5.706, 21.748], [5.997, 0.455, 23.714], [0.425, 2.239, 19.656], [1.937, 6.809, 16.166], [8.806, 7.458, 23.775], [4.352, 7.725, 16.47], [8.809, 0.464, 23.774], [6.853, 2.715, 17.966], [8.807, 3.956, 23.77], [4.704, 9.202, 23.338], [0.576, 9.152, 19.645], [0.705, 9.2, 21.763], [1.964, 0.446, 20.077], [8.418, 4.1, 18.405], [9.868, 7.475, 19.94], [0.748, 3.959, 23.713], [7.158, 5.763, 18.227], [4.264, 5.558, 17.91], [1.878, 3.839, 20.136], [3.233, 9.204, 21.951], [1.879, 7.378, 20.009], [4.627, 9.976, 18.241], [2.912, 7.188, 17.971], [8.485, 2.208, 21.951], [0.749, 0.457, 23.713], [7.371, 7.457, 22.241], [9.834, 3.976, 19.865], [3.557, 7.455, 23.765], [9.956, 9.206, 23.35], [5.648, 5.802, 19.536], [8.484, 9.209, 21.964], [3.229, 5.706, 21.949], [8.438, 0.277, 18.445], [0.712, 2.206, 21.757], [7.157, 9.084, 18.222], [6.9, 0.544, 19.968], [0.703, 5.71, 21.761], [3.236, 2.204, 21.956], [5.998, 3.962, 23.713], [5.855, 2.453, 19.684], [3.558, 0.453, 23.769], [5.797, 9.086, 19.633], [4.28, 1.978, 18.524], [6.032, 5.732, 15.424], [3.52, 3.5, 16.272], [7.372, 0.458, 22.246], [9.723, 5.795, 18.119], [8.483, 5.708, 21.96], [5.997, 7.452, 23.709], [8.459, 7.48, 18.426], [7.368, 3.958, 22.241], [2.859, 0.537, 18.217], [4.704, 2.205, 23.345], [9.91, 0.462, 19.93], [5.958, 2.212, 21.762], [8.633, 7.539, 16.403], [0.748, 7.458, 23.723], [5.958, 9.201, 21.756], [2.12, 3.955, 22.24], [2.121, 0.454, 22.242], [10.287, 6.17, 15.933], [2.854, 10.388, 10.529], [6.765, 7.859, 15.12], [7.387, 4.642, 15.104], [9.696, 9.237, 18.16], [7.917, 0.603, 16.568], [5.889, 1.581, 16.218], [1.691, 2.212, 18.052], [8.846, 4.302, 16.289], [4.615, 4.058, 19.848], [9.213, 2.144, 15.739], [2.55, 2.192, 14.661], [3.293, 0.524, 16.15], [1.997, 9.148, 18.106], [2.476, 4.267, 13.757], [3.806, 5.667, 15.275], [8.464, 6.075, 14.236], [7.101, 2.839, 14.883], [5.794, 9.98, 15.346], [4.361, 9.497, 16.307]]}, "run_times": ["melt and quench of 2 cells with the learned potential PET-MAD, 64 runs (164 atoms): 2,820 to 4,438 s each on 4 vCPUs (AMD EPYC, Intel Xeon).", "r²SCAN relaxation in VASP, 128 runs (164 atoms): 998 to 4,667 s each on 16 vCPUs (AMD EPYC, Intel Xeon).", "HSE06 single point in VASP, 4 runs (164 atoms): 1,735 to 1,908 s each on 16 vCPUs (AMD EPYC, Intel Xeon)."]}